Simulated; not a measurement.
{"material": "amorphous Nb₀.₇B₀.₃O₂.₂ on Si", "family": "amorphous insulators on silicon, germanium and other cubic channels", "design": {"channel": "Si", "host": "Nb", "guest": "B", "share": 0.3, "nitrogen": 0}, "what": "one periodic stack of amorphous Nb₀.₇B₀.₃O₂.₂ and Si(001), with two interfaces", "formula": "Nb25B11O95Si88", "method": "A stack is periodic, with two abrupt interfaces on Si(001), and has no native oxide, interlayer, hydrogen or fixed charge. The insulator has just enough extra anions to take the electrons of the faces' cut bonds. The insulator was melted and quenched between the faces by the learned potential PET-MAD, with every mass set to 25 u, under restraints that keep the channel whole, its back bonds free of anions, the anions apart and the film unpolarised. Then r²SCAN relaxed it for up to about eight steps at one k-point, with the channel's inner planes held, and lined up the two sides by the potentials at their atoms. The insulator's edges are medians over 6 cells of the glass alone, which PET-MAD quenched and r²SCAN relaxed. They are from PBE0 with 1/ε∞ of exact exchange, in one snapshot of PET-MAD's zero-point and 300 K vibrations. The channel's edges are HSE06's at r²SCAN's lattice, with the valence edge raised as spin–orbit coupling raises r²SCAN's. The code is our DFT code, but for the channel's lattice and spin–orbit shift and the glass's ε∞, which are VASP's.", "check_against_measurements": {"summary": "This method failed its check, against internal photoemission from one group on 12 channels and photoemission from seven groups on silicon. Between channels, a change in the insulator's conduction edge over the channel's valence edge was 0.68 eV off (root mean square), where 0.5 was allowed and predicting no change gives 0.70. A change of insulator was 0.69 eV off for electrons, against 0.64, and 0.87 for holes, against 0.92. Without silica, both were about twice as far off as predicting no change. Against internal photoemission, the conduction edges of insulators other than silica lay 0.5 eV too low on silicon, on average, and 0.5 eV too high on germanium. Barriers for holes were 0.7 eV too high on average, and Al₂O₃'s and HfO₂'s on silicon 0.9 to 2.3 eV too high. Nine of the alloy channels weren't compared, SiGe among them. The channel's gap, which the barrier for electrons subtracts, is unchecked, as are the density, the permittivity and the bonds.", "properties": {}}, "caveats": ["The potential feels no long-range field, and it sets where the ions near the interface end up, and so the interface's dipole. Melting eight pairs again in r²SCAN moved their mean barriers by up to 0.7 eV, and the standard errors leave that out.", "A stack has a gap if r²SCAN gives it over 0.3 eV at its one k-point. The others are averaged in, and the mean is unsound if they are the majority.", "By our own rule, a cell is partly crystallised if its cations' strongest Bragg peak is over half a perfect crystal's. Glassy ones have 0.15 to 0.4 of it, and some lie between.", "The hybrid's gaps of these glasses can miss those of real films by about 2 eV either way. Silica's is 9.9 eV against a measured 8.9 (Afanas'ev and Stesmans, 2000)."], "this_stack": {"electron_barrier_ev": 0.297, "hole_barrier_ev": 4.037, "r2scan_gap_at_one_k_point_ev": 0.476}, "mean_of_all_stacks": {"electron_barrier_ev": null, "hole_barrier_ev": null, "percent_with_a_gap": 40.0}, "partly_crystallised": false, "strongest_bragg_peak_of_the_cations": 0.191, "mean_atom_of_the_channel_faces": {"bonds_to_insulator_anions": 2.0, "bonds_to_insulator_cations": 0.0, "bonds_along_the_face": 0.0, "share_with_under_four_bonds": 0.0}, "largest_force_left_ev_angstrom": 0.753, "quench_ps": 14.1, "structure_from_learned_potential": {"lattice_angstrom": [[10.88, 0.0, 0.0], [0.0, 10.88, 0.0], [0.0, 0.0, 36.194]], "sites_fractional": [["Si", 0.9838, 0.978, 0.3744], ["Si", 0.2648, 0.2623, 0.3709], ["Si", 0.0051, 0.5043, 0.3646], ["Si", 0.2057, 0.7065, 0.3788], ["Si", 0.5038, 0.0049, 0.3788], ["Si", 0.7996, 0.3045, 0.3802], ["Si", 0.4681, 0.4698, 0.3736], ["Si", 0.7736, 0.7763, 0.3845], ["Si", 0.13, 0.3713, 0.3322], ["Si", 0.379, 0.1188, 0.3375], ["Si", 0.122, 0.864, 0.3389], ["Si", 0.3678, 0.6246, 0.3403], ["Si", 0.6314, 0.3757, 0.3408], ["Si", 0.8753, 0.1328, 0.3419], ["Si", 0.6311, 0.8777, 0.3424], ["Si", 0.865, 0.6361, 0.3383], ["Si", 0.9973, 0.2452, 0.2998], ["Si", 0.2482, 0.9949, 0.3017], ["Si", 0.9965, 0.7494, 0.2998], ["Si", 0.2543, 0.5035, 0.2988], ["Si", 0.5052, 0.2492, 0.3016], ["Si", 0.7508, 0.0042, 0.3028], ["Si", 0.5012, 0.7519, 0.3038], ["Si", 0.7468, 0.5028, 0.3012], ["Si", 0.125, 0.125, 0.263], ["Si", 0.375, 0.375, 0.263], ["Si", 0.125, 0.625, 0.263], ["Si", 0.375, 0.875, 0.263], ["Si", 0.625, 0.125, 0.263], ["Si", 0.875, 0.375, 0.263], ["Si", 0.625, 0.625, 0.263], ["Si", 0.875, 0.875, 0.263], ["Si", 0.0, 0.0, 0.2254], ["Si", 0.25, 0.25, 0.2254], ["Si", 0.0, 0.5, 0.2254], ["Si", 0.25, 0.75, 0.2254], ["Si", 0.5, 0.0, 0.2254], ["Si", 0.75, 0.25, 0.2254], ["Si", 0.5, 0.5, 0.2254], ["Si", 0.75, 0.75, 0.2254], ["Si", 0.125, 0.375, 0.1879], ["Si", 0.375, 0.125, 0.1879], ["Si", 0.125, 0.875, 0.1879], ["Si", 0.375, 0.625, 0.1879], ["Si", 0.625, 0.375, 0.1879], ["Si", 0.875, 0.125, 0.1879], ["Si", 0.625, 0.875, 0.1879], ["Si", 0.875, 0.625, 0.1879], ["Si", 0.0, 0.25, 0.1503], ["Si", 0.25, 0.0, 0.1503], ["Si", 0.0, 0.75, 0.1503], ["Si", 0.25, 0.5, 0.1503], ["Si", 0.5, 0.25, 0.1503], ["Si", 0.75, 0.0, 0.1503], ["Si", 0.5, 0.75, 0.1503], ["Si", 0.75, 0.5, 0.1503], ["Si", 0.125, 0.125, 0.1127], ["Si", 0.375, 0.375, 0.1127], ["Si", 0.125, 0.625, 0.1127], ["Si", 0.375, 0.875, 0.1127], ["Si", 0.625, 0.125, 0.1127], ["Si", 0.875, 0.375, 0.1127], ["Si", 0.625, 0.625, 0.1127], ["Si", 0.875, 0.875, 0.1127], ["Si", 0.9951, 0.0052, 0.0766], ["Si", 0.2433, 0.2578, 0.0738], ["Si", 0.0024, 0.4999, 0.0733], ["Si", 0.2501, 0.7488, 0.0747], ["Si", 0.4934, 0.0066, 0.074], ["Si", 0.7496, 0.2522, 0.0744], ["Si", 0.5, 0.4974, 0.0747], ["Si", 0.7414, 0.7583, 0.0772], ["Si", 0.1294, 0.3846, 0.0311], ["Si", 0.365, 0.1319, 0.0358], ["Si", 0.1177, 0.8788, 0.0405], ["Si", 0.3655, 0.613, 0.038], ["Si", 0.6264, 0.372, 0.0351], ["Si", 0.8756, 0.1297, 0.0372], ["Si", 0.6192, 0.8808, 0.0377], ["Si", 0.8662, 0.6319, 0.0422], ["Si", 0.0228, 0.2253, 0.9978], ["Si", 0.2202, 0.0141, 0.001], ["Si", 0.9576, 0.7856, 0.0072], ["Si", 0.2689, 0.4821, 0.9837], ["Si", 0.4693, 0.279, 0.9985], ["Si", 0.7593, 0.9937, 0.0001], ["Si", 0.5182, 0.7195, 0.0058], ["Si", 0.7331, 0.529, 0.0023], ["O", 0.101, 0.7377, 0.6943], ["O", 0.6071, 0.8128, 0.5686], ["B", 0.8645, 0.1196, 0.7268], ["Nb", 0.3621, 0.6095, 0.7675], ["O", 0.7935, 0.0919, 0.4549], ["O", 0.5787, 0.1033, 0.4052], ["Nb", 0.7623, 0.2557, 0.5499], ["O", 0.712, 0.4457, 0.5385], ["O", 0.6275, 0.628, 0.9911], ["O", 0.8498, 0.2201, 0.8861], ["O", 0.9595, 0.2662, 0.9584], ["O", 0.0629, 0.8084, 0.757], ["B", 0.525, 0.7462, 0.5477], ["Nb", 0.0415, 0.7431, 0.5775], ["O", 0.4039, 0.1633, 0.7848], ["O", 0.5662, 0.2532, 0.8823], ["O", 0.7048, 0.0581, 0.9628], ["O", 0.6343, 0.5242, 0.4655], ["Nb", 0.6346, 0.1759, 0.4509], ["O", 0.0359, 0.7138, 0.8156], ["Nb", 0.6678, 0.7346, 0.8122], ["O", 0.9993, 0.7168, 0.9698], ["O", 0.711, 0.7818, 0.7624], ["O", 0.9085, 0.8191, 0.6735], ["Nb", 0.1737, 0.4122, 0.9024], ["O", 0.5692, 0.4748, 0.8806], ["Nb", 0.6186, 0.1622, 0.9269], ["O", 0.974, 0.5977, 0.5631], ["O", 0.3631, 0.4423, 0.766], ["O", 0.8522, 0.1792, 0.6307], ["O", 0.7063, 0.8824, 0.5049], ["O", 0.7783, 0.8953, 0.6155], ["B", 0.5479, 0.3606, 0.8649], ["Nb", 0.9607, 0.5921, 0.8448], ["O", 0.0641, 0.0374, 0.4078], ["O", 0.2016, 0.2085, 0.4081], ["O", 0.7297, 0.729, 0.4252], ["O", 0.6548, 0.3188, 0.7771], ["O", 0.8825, 0.8793, 0.3904], ["Nb", 0.6973, 0.2025, 0.6367], ["O", 0.5377, 0.7249, 0.8527], ["O", 0.493, 0.3708, 0.8301], ["Nb", 0.4797, 0.3091, 0.7796], ["O", 0.7105, 0.3002, 0.9402], ["O", 0.317, 0.4316, 0.8756], ["O", 0.0456, 0.1939, 0.4521], ["O", 0.5118, 0.3114, 0.7248], ["B", 0.3033, 0.7559, 0.5334], ["O", 0.2644, 0.9273, 0.9669], ["O", 0.973, 0.4422, 0.8195], ["O", 0.8208, 0.024, 0.7058], ["O", 0.3397, 0.6249, 0.8191], ["O", 0.6682, 0.8942, 0.8306], ["O", 0.8206, 0.6516, 0.5009], ["O", 0.8986, 0.3538, 0.5624], ["O", 0.2326, 0.3766, 0.949], ["O", 0.7287, 0.0693, 0.5599], ["O", 0.5666, 0.6771, 0.5191], ["B", 0.6081, 0.9277, 0.485], ["O", 0.2455, 0.7523, 0.4194], ["O", 0.8765, 0.4432, 0.8801], ["O", 0.1221, 0.1178, 0.9863], ["O", 0.1023, 0.5969, 0.3864], ["Nb", 0.9449, 0.2893, 0.8505], ["O", 0.9199, 0.6868, 0.8915], ["O", 0.3284, 0.9332, 0.7526], ["O", 0.1673, 0.888, 0.8103], ["O", 0.9657, 0.0996, 0.7481], ["Nb", 0.5197, 0.9105, 0.8633], ["Nb", 0.7541, 0.9068, 0.5637], ["O", 0.5681, 0.0461, 0.4813], ["O", 0.398, 0.8783, 0.9004], ["O", 0.0567, 0.7544, 0.6296], ["Nb", 0.8933, 0.2182, 0.4759], ["O", 0.0289, 0.4815, 0.9339], ["O", 0.7068, 0.2496, 0.4997], ["O", 0.2144, 0.6614, 0.7455], ["O", 0.8106, 0.2333, 0.7252], ["O", 0.7933, 0.6361, 0.8278], ["O", 0.6745, 0.3347, 0.6706], ["O", 0.3655, 0.3652, 0.3831], ["O", 0.7636, 0.2841, 0.4231], ["O", 0.9562, 0.1834, 0.8093], ["O", 0.9116, 0.1644, 0.5224], ["O", 0.6972, 0.5276, 0.7229], ["O", 0.647, 0.2672, 0.5895], ["Nb", 0.2851, 0.0126, 0.7911], ["O", 0.5145, 0.5188, 0.4138], ["Nb", 0.8632, 0.3762, 0.9299], ["O", 0.8625, 0.8886, 0.9906], ["O", 0.5436, 0.8367, 0.466], ["B", 0.0908, 0.8056, 0.7949], ["B", 0.1065, 0.1443, 0.4228], ["O", 0.6574, 0.7911, 0.688], ["Nb", 0.6217, 0.6814, 0.7287], ["O", 0.4267, 0.9089, 0.4032], ["B", 0.021, 0.7725, 0.667], ["Nb", 0.0468, 0.6592, 0.924], ["Nb", 0.3175, 0.7897, 0.9372], ["B", 0.123, 0.739, 0.7315], ["O", 0.4569, 0.7698, 0.968], ["O", 0.3793, 0.648, 0.9037], ["O", 0.9118, 0.3993, 0.488], ["O", 0.9127, 0.4049, 0.3853], ["Nb", 0.352, 0.8516, 0.4504], ["O", 0.4047, 0.4111, 0.989], ["O", 0.1601, 0.7819, 0.9123], ["O", 0.0955, 0.2812, 0.8772], ["O", 0.6426, 0.0459, 0.6547], ["O", 0.4529, 0.6672, 0.7223], ["O", 0.1886, 0.7561, 0.5517], ["O", 0.5424, 0.3297, 0.4476], ["B", 0.0231, 0.1368, 0.7795], ["Nb", 0.6782, 0.349, 0.7234], ["O", 0.9271, 0.852, 0.558], ["O", 0.3122, 0.7591, 0.4965], ["Nb", 0.7593, 0.9167, 0.6686], ["O", 0.6014, 0.0176, 0.8951], ["O", 0.1466, 0.123, 0.7828], ["Nb", 0.8652, 0.4948, 0.5287], ["O", 0.1136, 0.5616, 0.8755], ["O", 0.2812, 0.9859, 0.4616], ["O", 0.4028, 0.7561, 0.5565], ["O", 0.4123, 0.9769, 0.8304], ["O", 0.2392, 0.611, 0.9598], ["B", 0.5627, 0.4528, 0.4428], ["O", 0.8082, 0.495, 0.9643], ["Nb", 0.4284, 0.5693, 0.864], ["O", 0.4903, 0.2, 0.959], ["O", 0.5494, 0.6344, 0.7826], ["Nb", 0.6751, 0.6886, 0.477]]}, "structure_after_r2scan": {"lattice_angstrom": [[10.88, 0.0, 0.0], [0.0, 10.88, 0.0], [0.0, 0.0, 36.194]], "sites_fractional": [["Si", 0.9863, 0.9746, 0.3736], ["Si", 0.2668, 0.2623, 0.3703], ["Si", 0.0066, 0.5019, 0.3652], ["Si", 0.2044, 0.7041, 0.3781], ["Si", 0.5053, 0.0028, 0.3767], ["Si", 0.8033, 0.3024, 0.3803], ["Si", 0.4697, 0.4676, 0.3738], ["Si", 0.7782, 0.7745, 0.3834], ["Si", 0.1308, 0.371, 0.3325], ["Si", 0.3783, 0.1182, 0.3371], ["Si", 0.1224, 0.861, 0.3382], ["Si", 0.3689, 0.6232, 0.3409], ["Si", 0.6335, 0.3748, 0.3415], ["Si", 0.8782, 0.1321, 0.3423], ["Si", 0.6339, 0.8753, 0.3423], ["Si", 0.8672, 0.6333, 0.3385], ["Si", 0.9982, 0.2454, 0.2997], ["Si", 0.2476, 0.9941, 0.3012], ["Si", 0.996, 0.748, 0.2994], ["Si", 0.2547, 0.5033, 0.2989], ["Si", 0.5057, 0.2492, 0.3015], ["Si", 0.7523, 0.004, 0.3026], ["Si", 0.5012, 0.7511, 0.3036], ["Si", 0.7472, 0.5023, 0.3012], ["Si", 0.125, 0.125, 0.263], ["Si", 0.375, 0.375, 0.263], ["Si", 0.125, 0.625, 0.263], ["Si", 0.375, 0.875, 0.263], ["Si", 0.625, 0.125, 0.263], ["Si", 0.875, 0.375, 0.263], ["Si", 0.625, 0.625, 0.263], ["Si", 0.875, 0.875, 0.263], ["Si", 0.0, 0.0, 0.2254], ["Si", 0.25, 0.25, 0.2254], ["Si", 0.0, 0.5, 0.2254], ["Si", 0.25, 0.75, 0.2254], ["Si", 0.5, 0.0, 0.2254], ["Si", 0.75, 0.25, 0.2254], ["Si", 0.5, 0.5, 0.2254], ["Si", 0.75, 0.75, 0.2254], ["Si", 0.125, 0.375, 0.1879], ["Si", 0.375, 0.125, 0.1879], ["Si", 0.125, 0.875, 0.1879], ["Si", 0.375, 0.625, 0.1879], ["Si", 0.625, 0.375, 0.1879], ["Si", 0.875, 0.125, 0.1879], ["Si", 0.625, 0.875, 0.1879], ["Si", 0.875, 0.625, 0.1879], ["Si", 0.0, 0.25, 0.1503], ["Si", 0.25, 0.0, 0.1503], ["Si", 0.0, 0.75, 0.1503], ["Si", 0.25, 0.5, 0.1503], ["Si", 0.5, 0.25, 0.1503], ["Si", 0.75, 0.0, 0.1503], ["Si", 0.5, 0.75, 0.1503], ["Si", 0.75, 0.5, 0.1503], ["Si", 0.125, 0.125, 0.1127], ["Si", 0.375, 0.375, 0.1127], ["Si", 0.125, 0.625, 0.1127], ["Si", 0.375, 0.875, 0.1127], ["Si", 0.625, 0.125, 0.1127], ["Si", 0.875, 0.375, 0.1127], ["Si", 0.625, 0.625, 0.1127], ["Si", 0.875, 0.875, 0.1127], ["Si", 0.9959, 0.0049, 0.0757], ["Si", 0.2445, 0.2571, 0.0749], ["Si", 0.9998, 0.5017, 0.0738], ["Si", 0.2474, 0.7529, 0.0751], ["Si", 0.4963, 0.0045, 0.0745], ["Si", 0.7485, 0.253, 0.074], ["Si", 0.5014, 0.498, 0.0744], ["Si", 0.7435, 0.7564, 0.0769], ["Si", 0.1267, 0.3839, 0.0335], ["Si", 0.3679, 0.1306, 0.0378], ["Si", 0.1208, 0.8801, 0.0387], ["Si", 0.3751, 0.6296, 0.0386], ["Si", 0.6282, 0.3756, 0.0339], ["Si", 0.8729, 0.1297, 0.0365], ["Si", 0.6254, 0.8838, 0.0374], ["Si", 0.8667, 0.6316, 0.0404], ["Si", 0.0221, 0.2294, 0.9999], ["Si", 0.2233, 0.0244, 0.0018], ["Si", 0.9615, 0.7848, 0.0062], ["Si", 0.2775, 0.4962, 0.9974], ["Si", 0.4699, 0.2745, 0.0005], ["Si", 0.7635, 0.9912, 0.9983], ["Si", 0.5248, 0.7307, 0.0041], ["Si", 0.7323, 0.5323, 0.9994], ["O", 0.1304, 0.7342, 0.6883], ["O", 0.6082, 0.8029, 0.5672], ["B", 0.8783, 0.1117, 0.733], ["Nb", 0.3925, 0.6186, 0.7641], ["O", 0.7961, 0.0825, 0.4529], ["O", 0.5807, 0.1009, 0.4038], ["Nb", 0.7732, 0.2439, 0.5474], ["O", 0.7184, 0.4309, 0.5381], ["O", 0.6249, 0.6312, 0.9883], ["O", 0.8783, 0.2452, 0.8876], ["O", 0.9652, 0.2798, 0.9608], ["O", 0.083, 0.8004, 0.7507], ["B", 0.5274, 0.7353, 0.5459], ["Nb", 0.0458, 0.7325, 0.5734], ["O", 0.4162, 0.1631, 0.7702], ["O", 0.565, 0.2824, 0.8873], ["O", 0.7018, 0.0506, 0.961], ["O", 0.6425, 0.5168, 0.4648], ["Nb", 0.6358, 0.1689, 0.4491], ["O", 0.046, 0.7254, 0.8114], ["Nb", 0.6839, 0.7422, 0.8122], ["O", 0.0162, 0.7098, 0.971], ["O", 0.7401, 0.7824, 0.7618], ["O", 0.9565, 0.8557, 0.6696], ["Nb", 0.2044, 0.4163, 0.9162], ["O", 0.5681, 0.4913, 0.8641], ["Nb", 0.6246, 0.1717, 0.9274], ["O", 0.9817, 0.5842, 0.5618], ["O", 0.389, 0.4516, 0.7625], ["O", 0.8682, 0.1001, 0.6413], ["O", 0.7093, 0.873, 0.5034], ["O", 0.7815, 0.8845, 0.6138], ["B", 0.5429, 0.3648, 0.8606], ["Nb", 0.9844, 0.6067, 0.8453], ["O", 0.0717, 0.0311, 0.4065], ["O", 0.2036, 0.208, 0.4077], ["O", 0.7368, 0.7242, 0.4249], ["O", 0.6704, 0.3167, 0.7767], ["O", 0.8848, 0.8788, 0.3911], ["Nb", 0.7234, 0.1823, 0.6401], ["O", 0.5498, 0.7525, 0.8503], ["O", 0.4913, 0.3308, 0.827], ["Nb", 0.4933, 0.3077, 0.7747], ["O", 0.728, 0.2929, 0.9415], ["O", 0.3385, 0.4566, 0.8822], ["O", 0.0504, 0.1824, 0.4518], ["O", 0.5446, 0.3261, 0.7209], ["B", 0.3087, 0.7488, 0.5308], ["O", 0.2832, 0.9649, 0.9643], ["O", 0.9921, 0.4608, 0.8176], ["O", 0.8238, 0.0228, 0.7115], ["O", 0.3548, 0.6368, 0.8154], ["O", 0.6884, 0.9109, 0.8243], ["O", 0.8222, 0.6427, 0.5022], ["O", 0.9078, 0.3413, 0.5607], ["O", 0.2383, 0.2994, 0.9455], ["O", 0.7363, 0.0565, 0.5579], ["O", 0.5706, 0.6662, 0.5179], ["B", 0.6112, 0.9187, 0.4832], ["O", 0.2428, 0.7547, 0.4187], ["O", 0.8942, 0.4644, 0.8785], ["O", 0.1158, 0.1187, 0.9886], ["O", 0.1024, 0.5947, 0.3875], ["Nb", 0.974, 0.3138, 0.8503], ["O", 0.9375, 0.7087, 0.8924], ["O", 0.345, 0.9267, 0.7455], ["O", 0.1861, 0.8901, 0.8028], ["O", 0.9738, 0.08, 0.7552], ["Nb", 0.546, 0.9384, 0.8564], ["Nb", 0.756, 0.894, 0.5617], ["O", 0.573, 0.0378, 0.4798], ["O", 0.4197, 0.9269, 0.8954], ["O", 0.0699, 0.746, 0.6251], ["Nb", 0.8962, 0.2094, 0.4724], ["O", 0.0391, 0.4847, 0.9331], ["O", 0.7106, 0.2404, 0.4985], ["O", 0.2468, 0.6662, 0.7401], ["O", 0.8412, 0.2324, 0.7313], ["O", 0.8075, 0.6534, 0.8312], ["O", 0.7249, 0.3159, 0.6726], ["O", 0.3669, 0.3638, 0.384], ["O", 0.77, 0.2782, 0.424], ["O", 0.9892, 0.1968, 0.8112], ["O", 0.915, 0.1573, 0.5198], ["O", 0.7335, 0.5299, 0.7234], ["O", 0.6822, 0.2484, 0.5935], ["Nb", 0.3044, 0.0117, 0.7835], ["O", 0.5161, 0.5151, 0.4145], ["Nb", 0.8784, 0.3826, 0.928], ["O", 0.8668, 0.8855, 0.9879], ["O", 0.5466, 0.8278, 0.4648], ["B", 0.1068, 0.8066, 0.7888], ["B", 0.1126, 0.1376, 0.4217], ["O", 0.7088, 0.7909, 0.6868], ["Nb", 0.6602, 0.6881, 0.7261], ["O", 0.4298, 0.9086, 0.4025], ["B", 0.0523, 0.7803, 0.6621], ["Nb", 0.0616, 0.6665, 0.9233], ["Nb", 0.3448, 0.8406, 0.9325], ["B", 0.1516, 0.7379, 0.7259], ["O", 0.4619, 0.7904, 0.9672], ["O", 0.3986, 0.686, 0.9036], ["O", 0.9146, 0.3908, 0.4865], ["O", 0.9154, 0.4033, 0.387], ["Nb", 0.3532, 0.8515, 0.4483], ["O", 0.3891, 0.3964, 0.991], ["O", 0.1845, 0.789, 0.9191], ["O", 0.118, 0.3204, 0.8755], ["O", 0.6448, 0.0435, 0.6571], ["O", 0.4901, 0.6767, 0.7202], ["O", 0.1915, 0.7486, 0.5479], ["O", 0.5476, 0.3241, 0.4473], ["B", 0.0435, 0.1367, 0.7819], ["Nb", 0.7117, 0.3515, 0.7253], ["O", 0.9283, 0.8394, 0.5548], ["O", 0.3187, 0.7572, 0.4944], ["Nb", 0.7979, 0.9334, 0.666], ["O", 0.6296, 0.0467, 0.8867], ["O", 0.168, 0.127, 0.78], ["Nb", 0.8693, 0.4851, 0.5266], ["O", 0.127, 0.5868, 0.8748], ["O", 0.2849, 0.986, 0.4611], ["O", 0.405, 0.7436, 0.555], ["O", 0.4331, 0.9932, 0.8224], ["O", 0.2449, 0.5486, 0.9553], ["B", 0.5678, 0.4473, 0.4425], ["O", 0.8054, 0.5003, 0.9607], ["Nb", 0.4239, 0.5921, 0.8638], ["O", 0.4968, 0.2034, 0.9605], ["O", 0.5715, 0.6408, 0.782], ["Nb", 0.6802, 0.6821, 0.4753]]}, "definitions": "The barrier for holes is the channel's valence edge less the insulator's, and that for electrons is the insulator's conduction edge less the channel's. By our own rule, the glass's valence edge passes over one filled level for every 20 anions, which in oxides usually puts it 0.2 to 0.7 eV under the highest, and with nitrogen can put it further. Its conduction edge passes over up to as many empty levels that are spread over fewer than ten atoms.", "notes_on_the_results": {"why_null": "Most of this design's stacks have no gap, so charge can cross their interfaces and pin the line-up. The mean barriers are left null, as are those of each stack with no gap."}, "run_times": ["r²SCAN and HSE06 on the channel's crystal in our DFT code (8 atoms): 26 s on 16 vCPUs (Intel Xeon).", "melt, quench and vibrations of the glass with PET-MAD, 6 runs (109 atoms): 901 to 1,886 s each on 4 vCPUs (AMD EPYC, Intel Xeon).", "r²SCAN relaxation of the glass in our DFT code, 6 runs (109 atoms): 312 to 1,096 s each on 16 vCPUs (AMD EPYC, Intel Xeon).", "levels of the glass in our DFT code, once with HSE06 and twice with dielectric-dependent PBE0, 6 runs (109 atoms): 533 to 771 s each on 16 vCPUs (AMD EPYC, Intel Xeon).", "melt and quench of the insulator on the channel with PET-MAD, 10 runs (219 atoms): 747 to 1,270 s each on 16 vCPUs (AMD EPYC, Intel Xeon).", "r²SCAN relaxation of the stack in our DFT code, 10 runs (219 atoms): 192 to 514 s each on 16 vCPUs (Intel Xeon)."]}